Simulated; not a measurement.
{"film": "amorphous In–Ga–Zn oxide (In:Ga:Zn = 2:3:1)", "defect": "an added O₂ molecule", "series": "O₂ molecules in amorphous In–Ga–Zn oxide (In:Ga:Zn = 2:3:1), from site to site", "method": "Plane-wave PAW DFT in our DFT code, at the one k-point (¼, ¼, ¼) and at the film's own fixed lattice. r²SCAN found the structures, with the middle of a smooth cutoff at 330 eV in the searches and then at 540 eV. HSE06, DD-PBE0 and HISS are single points at those structures, at 510 eV. DD-PBE0 has 1/ε∞ = 0.282 of exact exchange, by the film's calculated ε∞, and HISS is a double range-separated hybrid. An even number of electrons was relaxed without spin, and then tested for a lower magnetic state in r²SCAN, but not in the hybrids. \"HSE06, relaxed\" is no single point, but has each structure converged again in HSE06. At each charge DFT relaxed starting structures about the site. Where a first round of those gave a form of the wanted sort, with an even number of electrons, a learned potential proposed more. The lowest form of that sort was taken, which needn't be the lowest in the cell. Where hops were searched, it then settled, step by step, into any lower minimum that it reaches with its charge kept, either over less than 0.2 eV or, if that minimum is no hop away, by a way no higher than its lowest hop. The film wasn't annealed about it. The two added O stay bonded: as a molecule at 0, a superoxide at −1 and a peroxide at −2. Unlike other even forms, the molecule was relaxed with spin, as a triplet, and has to keep at least 1.4 of its spin of 2 on its own atoms. Two separate added O may lie lower, and so may the charge −4, as two oxide ions. The first starts lay within about 3.5 Å of the chosen O, and were followed wherever they relaxed to. No dispersion correction was added, which would lower a molecule's energy in the film. Its turning and rattling are treated as harmonic vibrations, which is crude in a wide void. A formation energy has the Fermi level at the same method's conduction edge, counts O from ½O₂ at rest, and has Kumagai and Oba's correction for a charge's images. A level (q/q′) is the Fermi level at which those charges' lowest forms tie. Unless they say otherwise, levels are counted from the same method's conduction edge in the perfect cell, with its atoms at rest, so a positive one is in the band. The valence edge is that cell's highest filled level, and a level under it means that the holes would rather be in the band. Two charges' forms may lie at different places, and what is calculated from both then includes the energy of that move. The edges are from a 2×2×2 mesh through Γ. Electrons that spread over more than a quarter of the atoms are the band's, and give no value. Atoms' charges and spins, lengths and harmonic wavenumbers are r²SCAN's, the last with all but the defect's own atoms held. A free energy adds the ideal gases, those atoms' modes and an O₂'s spin states, less the chosen O's three modes for each O of the film that those atoms include or replace, and no other change in the film's vibrations or edges. To see whether the glass itself had relaxed, each of r²SCAN's forms was undone and relaxed, which can miss a gain. A form one hop away wasn't, and may include one. It's the end of a hop that was recorded, and others may end lower. In, Ga and Zn count as bonded to O, F or N within 2.65, 2.35 and 2.5 Å, and to Cl within 0.35 more. Two anions are bonded within 2.1 Å, or 2.3 with Cl. A metal's count of O leaves out an added O₂. Its bond to O is broken or made if it passes that length by 0.15 Å on both sides. Coordinates are in Å from the middle of the defect's anions, or from the O that has most of a lone hole, as are a form's distances to the chosen site and to other forms. The film's change leaves out any atom that is added or taken out, with its bonds.", "film's_making": "The film is modelled by 8 cubic, periodic and stoichiometric cells of 174 atoms, with no surface and no hydrogen of their own. A learned potential cooled each from a melt, at 10 K/ps from 1,900 to 700 K, at no pressure. r²SCAN relaxed the cells to zero pressure, though a cube keeps a shear stress of about 1 GPa, and aged them: it put a vacancy (neutral, and +2) or a proton at each O, or a hydride beside each metal atom, relaxed, undid that and relaxed again, and kept any form that was over 0.04 eV lower with no O–O or metal–metal bond. A wider search can still find lower ones. A sputtered or ALD film isn't made so, and its structure may differ.", "known_errors": "At 30 sites of ten such defects in three compositions, r²SCAN's search was repeated with up to twice the starts and other random shakes. Of their 55 forms, 51 kept their energy within 0.05 eV. The other four differed by 0.3 to 0.5 eV (20 to 35% of r²SCAN's mean gap), two each way, so a search can miss a lower form. In cells four times as large, relaxed again in r²SCAN at the lower cutoff and with no new search, 55 formation energies moved by 0.13 eV, and 39 levels by 0.12 (root mean squares; both about 9% of that gap). Those of charged added O, of two holes and of two trapped electrons moved by up to 0.5. At the same structures, 16 r²SCAN levels differed in VASP by 0.04 eV, and 47 formation energies by 0.08 (root mean squares; 3 and 6% of that gap). From each method's conduction edge, 27 two-electron levels of added O, and of N, F or Cl in an O's place, lay on average 0.60 eV higher in r²SCAN than in the RPA with G₀W₀'s edge, and 0.42 higher in HSE06 (20 and 14% of G₀W₀'s gap). DD-PBE0's and HISS's differed from the RPA's by 2 and 4% of it (root mean squares).", "lab_check": "No energy or level of this defect in an amorphous film was compared with a measurement, so those and their trends with composition are unchecked. We found no sound measured energy of a peroxide of In, Ga or Zn. In crystals, the enthalpies of making Li₂O₂, SrO₂ and BaO₂ from their metals' oxides and O₂ were compared with measured ones, at 298 K and with r²SCAN's harmonic modes. HSE06's were too high by 0.29 eV for each added O (a root mean square; 49% of their size), which misses our bar of 0.2 eV, DD-PBE0's by 49%, HISS's by 41% and r²SCAN's by 27%. HSE06's changes between metals were off by 17% of the measured changes, within our bar of 50%. HSE06's gap of amorphous InGaZnO₄ is 21% under measured ones, and DD-PBE0's and HISS's are 8 to 9% over.", "cell": {"atoms": "In24 Ga36 Zn12 O102", "side_Å": 13.04, "film's_density_g/cm³": 5.81}, "site": "cell 4, site 130, an O that was chosen beside its cell's widest void", "cell's_gap_eV": {"r²SCAN": 1.7, "HSE06": 2.83, "DD-PBE0": 3.84, "HISS": 3.78, "HSE06, relaxed": 2.9}, "calculated_static_permittivity_in_the_correction": 12.9, "charges": [{"charge": "0", "starting_structures": "28, of which 7 shared their charge with a band, or had another spin on the molecule", "it_is": "a triplet O₂ molecule", "bonds": ["O–O at 1.216 Å"], "its_anions": [{"atom": "O", "its_metals_(and_how_many_O_each_has)": "none", "Bader_charge_e": -0.16, "spin": 0.8}, {"atom": "O", "its_metals_(and_how_many_O_each_has)": "none", "Bader_charge_e": -0.02, "spin": 0.94}], "from_the_chosen_site_Å": 2.47, "film's_change": {"furthest_move": "O by 0.19 Å"}, "its_own_atoms'_wavenumbers_cm⁻¹": [1485, 262, 210, 200, 161, 113], "formation_energy_eV": {"r²SCAN": 0.7, "HSE06": 1.23, "DD-PBE0": 1.21, "HISS": 1.19, "HSE06, relaxed": 1.2}, "to_add_for_a_free_energy_eV": {"against": "0.2 bar of O₂", "100 °C": 0.66, "250 °C": 0.9}}, {"charge": "−1", "starting_structures": "14, of which 1 shared their charge with a band, or had another spin on the molecule", "it_is": "a superoxide ion", "bonds": ["O–O at 1.321 Å"], "its_anions": [{"atom": "O", "its_metals_(and_how_many_O_each_has)": "none", "Bader_charge_e": -0.33, "spin": 0.53}, {"atom": "O", "its_metals_(and_how_many_O_each_has)": "Ga at 2.11 Å (5 O), In at 2.43 Å (5 O)", "Bader_charge_e": -0.49, "spin": 0.37}], "from_the_chosen_site_Å": 2.49, "film's_change": {"furthest_move": "O by 0.34 Å"}, "atoms_within_3.5_Å_xyz": "O -0.12 0.46 -0.46; O 0.12 -0.46 0.46; Ga 0.40 -2.39 -0.36; O -0.85 -1.64 -1.85; O 1.92 1.74 0.55; O 1.80 -1.46 -1.48; Ga 0.34 2.74 0.38; Ga 0.46 -0.62 -2.73; In 2.80 0.28 -0.58; O -0.23 2.06 2.00; Zn 1.33 0.80 2.43; In -1.29 -1.15 2.32; O -1.09 -2.64 0.79; O -2.81 0.04 1.46; O -0.48 2.87 -1.29; O 1.90 0.91 -2.58; O 0.55 -0.84 3.18", "its_own_atoms'_wavenumbers_cm⁻¹": [1185, 413, 289, 252, 220, 182], "highest_filled_Kohn–Sham_level,_where_it's_over_the_valence_edge_and_lies_at_the_defect,_from_the_conduction_edge_eV": {"r²SCAN": -0.88, "HSE06": -2.08, "DD-PBE0": -3.12, "HISS": -3.15, "HSE06, relaxed": -2.01}, "formation_energy_eV": {"r²SCAN": 0.13, "HSE06": 0.39, "DD-PBE0": -0.07, "HISS": -0.14, "HSE06, relaxed": 0.34}, "of_which_the_images'_correction_in_r²SCAN_eV": 0.09, "to_add_for_a_free_energy_eV": {"against": "0.2 bar of O₂", "100 °C": 0.72}}, {"charge": "−2", "starting_structures": "49", "it_is": "a peroxide ion", "bonds": ["O–O at 1.475 Å"], "its_anions": [{"atom": "O", "its_metals_(and_how_many_O_each_has)": "Ga at 1.95 Å (4 O)", "Bader_charge_e": -0.66}, {"atom": "O", "its_metals_(and_how_many_O_each_has)": "Ga at 2.11 Å (5 O), In at 2.16 Å (5 O), In at 2.29 Å (5 O)", "Bader_charge_e": -0.77}], "from_the_chosen_site_Å": 2.56, "film's_change": {"furthest_move": "In by 1.17 Å", "move_over_0.5_Å": "2 In, 2 Zn, 5 O and 1 Ga", "bonds_broken": "3 In–O and 1 Zn–O", "bonds_made": "2 In–O, 1 Ga–O and 4 Zn–O"}, "atoms_within_3.5_Å_xyz": "O -0.17 0.54 -0.47; O 0.17 -0.54 0.47; Ga 0.50 2.24 0.20; In 2.32 -0.48 0.23; Ga 0.13 -2.41 -0.50; O 2.15 1.48 0.78; O -0.86 -1.66 -1.99; In -1.26 -1.17 2.14; O 1.73 -1.60 -1.49; O -0.16 2.11 1.96; Ga 0.48 -0.66 -2.85; O -1.41 -2.61 0.58; O -2.78 0.06 1.41; O -0.40 2.77 -1.46; O 1.36 -2.80 1.07; Zn 1.18 1.21 3.00; O 0.31 -0.60 3.39; O 1.82 0.74 -2.88", "its_own_atoms'_wavenumbers_cm⁻¹": [878, 507, 495, 380, 290, 227], "highest_filled_Kohn–Sham_level,_where_it's_over_the_valence_edge_and_lies_at_the_defect,_from_the_conduction_edge_eV": {"r²SCAN": -1.05, "HSE06": -2.17, "DD-PBE0": -3.2, "HISS": -3.19, "HSE06, relaxed": -2.11}, "formation_energy_eV": {"r²SCAN": -0.48, "HSE06": -0.49, "DD-PBE0": -1.37, "HISS": -1.38, "HSE06, relaxed": -0.6}, "of_which_the_images'_correction_in_r²SCAN_eV": 0.27, "to_add_for_a_free_energy_eV": {"against": "0.2 bar of O₂"}}], "between_the_charges'_forms_in_r²SCAN_Å": {"0 and −1": 0.5, "0 and −2": 0.4, "−1 and −2": 0.1}, "levels_from_the_conduction_edge_eV": {"(0/−2)": {"r²SCAN": -0.59, "HSE06": -0.86, "DD-PBE0": -1.29, "HISS": -1.28, "HSE06, relaxed": -0.9}, "(0/−1)": {"r²SCAN": -0.56, "HSE06": -0.83, "DD-PBE0": -1.28, "HISS": -1.33, "HSE06, relaxed": -0.86}, "(−1/−2)": {"r²SCAN": -0.62, "HSE06": -0.88, "DD-PBE0": -1.3, "HISS": -1.24, "HSE06, relaxed": -0.94}}, "correlation_energy_U,_the_second_electron's_level_less_the_first's_eV": {"r²SCAN": -0.05, "HSE06": -0.05, "DD-PBE0": -0.02, "HISS": 0.09, "HSE06, relaxed": -0.08}, "stablest_of_these_charges_at_the_conduction_edge,_before_any_hop": {"r²SCAN": "−2", "HSE06": "−2", "DD-PBE0": "−2", "HISS": "−2", "HSE06, relaxed": "−2"}, "those_methods_agree_on_it": true, "notes": ["At charge −2, the film doesn't go back once the defect is undone, but in r²SCAN stays 0.33 eV over where it began."], "note_on_the_runs": "A run of rough relaxations has up to four, with the time of all and the steps of the longest.", "run_times": ["rough r²SCAN relaxations of a search, in our DFT code, 7 runs (176 atoms): 586 to 3,023 s each on 8 vCPUs (AMD EPYC, AMD EPYC 9755, Intel Xeon).", "rough r²SCAN relaxations of a search, in our DFT code, 32 runs (174 to 176 atoms): 79 to 3,567 s each on 4 vCPUs (AMD EPYC, Intel Xeon).", "relaxations with a learned potential, and not DFT, 2 runs (176 atoms): 6 to 9 s each on one shared H100.", "r²SCAN relaxation and single point, in our DFT code (176 atoms): 514 s on 16 vCPUs (AMD EPYC).", "single points in HSE06, DD-PBE0, HISS, with the search for lower states, in our DFT code, 3 runs (176 atoms): 40 to 160 s each on one H100.", "HSE06 relaxation and single point, in our DFT code, 3 runs (176 atoms): 26 to 61 s each on one H100.", "r²SCAN force constants by finite differences, in our DFT code, 4 runs (174 to 176 atoms): 226 to 2,101 s each on 8 vCPUs (AMD EPYC, Intel Xeon).", "r²SCAN relaxation and single point, in our DFT code, 3 runs (174 to 176 atoms): 267 to 408 s each on 8 vCPUs (AMD EPYC, Intel Xeon).", "the molecule O₂ in each method, in our DFT code (2 atoms): 42 s on one H200.", "rough r²SCAN relaxations of a search, in our DFT code (174 atoms): 9 s on one H200.", "r²SCAN relaxation and single point, in our DFT code (174 atoms): 19 s on one H200.", "single points in HSE06, DD-PBE0, HISS, with the search for lower states, in our DFT code (174 atoms): 41 s on one H200.", "HSE06 relaxation and single point, in our DFT code (174 atoms): 30 s on one H200.", "single points in r²SCAN, HSE06, DD-PBE0, HISS, with the search for lower states, in our DFT code (174 atoms): 136 s on one H200.", "single points in HSE06, with the search for lower states, in our DFT code (174 atoms): 39 s on one H200."]}